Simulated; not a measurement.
{"formula": "Ti2MoRh", "space_group": "P4/mmm", "property": "electric field gradients and quadrupole couplings", "method": {"name": "r²SCAN", "program": "our DFT code", "known_error": "In our tests on 74 crystals, 83 quadrupole couplings of various elements lay typically 10% from the measured ones, and within 25% four times in five, though small ones can be far off."}, "notes": ["The gradients are for atoms at rest. Vzz is the tensor's principal value of largest size. A coupling is the size of eQVzz/h, for the isotope's tabulated quadrupole moment Q (Stone, IAEA, INDC(NDS)-0833, 2021)."], "caution": "Some of these results are doubtful; see the notes after them.", "structure": {"cell": {"a": 4.416, "c": 3.086}, "sites": [["Ti", "2e", 0, 0.5, 0.5], ["Mo", "1a", 0, 0, 0], ["Rh", "1c", 0.5, 0.5, 0]], "relaxed_in": "r²SCAN", "starting_structure": "a calculated one from the Open Quantum Materials Database"}, "values": {"sites": {"Ti": {"Vzz_1e21_V_per_m2": 1.13, "asymmetry": 0.47, "Vzz_axis": "at right angles to c", "isotope": "49Ti", "quadrupole_coupling_size_MHz": 6.77, "highest_NQR_line_MHz": 1.42}, "Mo": {"Vzz_1e21_V_per_m2": -6.24, "asymmetry": 0.0, "isotope": "95Mo", "quadrupole_coupling_size_MHz": 3.32, "highest_NQR_line_MHz": 0.996}, "Rh": {"Vzz_1e21_V_per_m2": 9.65, "asymmetry": 0.0}}}, "ground_state": {"method": "r²SCAN", "program": "our DFT code", "energy_above_hull_meV_per_atom": 16, "magnetic_order": "none"}, "notes_on_the_results": {"notes": ["At Mo and Rh, a coarser mesh of k-points may change the gradient by up to a quarter, or by 0.04 × 10²¹ V/m² where it is small.", "The remaining notes are on the crystal's structure and ground state.", "An estimate puts this formula's other structure higher. It rests on a stored DFT result in VASP's r²SCAN, shifted by a fit to the scale of our DFT code's r²SCAN. Only the shift depends on a structure that a learned potential relaxed."]}, "run_times": {"this_property": ["Our DFT code, r²SCAN single point with electric field gradients (4 atoms, 16,200 k-points): 16 s on 16 vCPUs (AMD EPYC).", "Our DFT code, r²SCAN single point with electric field gradients (4 atoms, 6,422 k-points): 40 s on 4 vCPUs (Intel Xeon).", "Together these used 6.9 vCPU-minutes."]}}